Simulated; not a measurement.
{"formula": "LaGdH2I4", "space_group": "P-6m2", "property": "relaxed structure and formation energy", "method": {"name": "r²SCAN+rVV10", "program": "our DFT code", "known_error": "On layered crystals in our tests, it missed measured formation enthalpies by 0.08 eV per atom and volumes by 1.9% on average. Its competing phases and elements may have used any of our builds. Put on one zero, their energies agreed within 0.13 meV per atom in nine of ten, but about one magnetic run in fifty ended in another state."}, "notes": ["A learned potential took the relaxation's first steps, and DFT finished it. No distortion of lower symmetry was looked for, except any that an order of spins or orbitals brings, so the crystal may be unstable against one.", "The values with spin–orbit coupling rest on a further run, with no atom moved and the spins started along c. All the others leave it out. In our tests on six compounds, our DFT code and VASP differed by 0.01 eV per atom on average in the coupling's effect on the formation energy.", "The hull is built from a list of measured and predicted phases of these elements, in the same method. Most of those were relaxed by a learned potential and then loosely by DFT, which in a few left the potential's cell as it was.", "The formation energy leaves out zero-point energy, which matters with so much hydrogen.", "A label such as H1 counts that element's sites, in the structure's order.", "Our list of phases has no other structure of this formula, so none was compared.", "Its gap is called direct or indirect in the zone of the magnetic cell, which is 4 times as large as the crystal's primitive cell and folds its bands.", "The gap of a halide in r²SCAN+rVV10 is typically 25 to 35% too narrow, by our tests.", "With spin–orbit coupling a gap in r²SCAN+rVV10 is usually too narrow, so it needn't be nearer the real one than the gap without.", "r²SCAN+rVV10 can choose the wrong magnetic order, or give one to a crystal that really has none."], "caution": "Some of these results are doubtful; see the notes after them.", "structure": {"cell": {"a": 4.119, "c": 15.503}, "sites": [["La", "1a", 0, 0, 0], ["Gd", "1b", 0, 0, 0.5], ["H", "1c", "1/3", "2/3", 0], ["H", "1f", "2/3", "1/3", 0.5], ["I", "2h", "1/3", "2/3", 0.3652], ["I", "2i", "2/3", "1/3", 0.1431]], "relaxed_in": "r²SCAN+rVV10", "before_relaxation": {"source": "a calculated one from the Open Quantum Materials Database", "space_group": "P-6m2", "cell": {"a": 4.129, "c": 16.612}, "sites": [["La", "1a", 0, 0, 0], ["Gd", "1b", 0, 0, 0.5], ["H", "1c", "1/3", "2/3", 0], ["H", "1f", "2/3", "1/3", 0.5], ["I", "2h", "1/3", "2/3", 0.374], ["I", "2i", "2/3", "1/3", 0.1336]]}}, "values": {"formation_energy_eV_per_atom": -1.442, "energy_above_hull_meV_per_atom": 9, "cohesive_energy_eV_per_atom": 3.82, "band_gap_eV": 2.72, "gap_is_direct": true, "least_direct_gap_eV": 2.72, "density_g_per_cm3": 5.88, "volume_Å3_per_atom": 28.47, "magnetic_order": "antiferromagnetic", "kind_of_order_is_decided_in_this_method": true, "net_moment_μB_per_formula_unit": 0.0, "formation_energy_with_spin_orbit_eV_per_atom": -1.431, "band_gap_with_spin_orbit_eV": 2.43, "dimensions_of_bonding": 2, "is_polar": false, "nearest_neighbours_Å": {"Gd–H": 2.38, "La–H": 2.38, "Gd–I": 3.17, "La–I": 3.25}, "neighbours": {"La": "3 H at 2.38 Å and 6 I at 3.25 Å [LaH₃I₆ tricapped trigonal prism]", "Gd": "3 H at 2.38 Å and 6 I at 3.17 Å", "H1": "3 La at 2.38 Å", "H2": "3 Gd at 2.38 Å", "I1": "3 Gd at 3.17 Å", "I2": "3 La at 3.25 Å"}, "lowest_mixture_of_other_formulas": [{"formula": "GdHI2", "space_group": "P6_3/mmc", "share_of_atoms": 0.5, "formation_energy_eV_per_atom": -1.388, "structure_is_from": "OQMD"}, {"formula": "LaHI2", "space_group": "P6_3/mmc", "share_of_atoms": 0.5, "formation_energy_eV_per_atom": -1.515, "structure_is_by_analogy": true}], "energy_above_that_mixture_meV_per_atom": 9}, "notes_on_the_results": {"notes": ["Through its 3 H and 6 I, La shares faces with 6 La. Through its 3 H and 6 I, Gd shares faces with 6 Gd.", "The strongest bonds, judged by their lengths, form layers, and the shortest contact between those is I–I at 4.18 Å.", "The formation energy is relative to double hcp La, ferromagnetic hcp Gd, H₂ molecules and solid I₂.", "Its band edges weren't searched for again with spin–orbit coupling, so its gap with that may be too wide."]}, "run_times": {"relaxation_and_ground_state": ["The learned potential PET-OMat, first guess at the structure, which DFT may not use (8 atoms): 7 s on 4 vCPUs (AMD EPYC).", "Our DFT code, r²SCAN+rVV10 single point, 7 runs (spin-polarised): from 13 s (8 atoms, 50 k-points, light settings) to 34 s (8 atoms, 96 k-points, light settings) on 4 vCPUs (Intel Xeon), summing to 3.3 min.", "Our DFT code, r²SCAN+rVV10 single point (32 atoms, 24 k-points, spin-polarised, light settings): 23 s on 16 vCPUs (Intel Xeon).", "Our DFT code, r²SCAN+rVV10 relaxation, 5 runs (spin-polarised): from 12 s (8 atoms, 243 k-points, 3 steps) to 80 s (32 atoms, 144 k-points, 2 steps) on 16 vCPUs, summing to 3.2 min.", "Our DFT code, r²SCAN+rVV10 single point with band energies, 4 runs (32 atoms, spin-polarised): from 46 s (9 k-points, bands at 12 k-points) to 3.3 min (144 k-points, bands at 30 k-points) on 16 vCPUs (Intel Xeon), summing to 10 min.", "Our DFT code, r²SCAN+rVV10+SOC single point with band energies (32 atoms, 9 k-points, bands at 12 k-points): 2.6 min on 16 vCPUs (Intel Xeon).", "Together these used 4.6 vCPU-hours."]}}